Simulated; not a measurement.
{"formula": "Ac2O2(CN2)", "space_group": "P-3m1", "property": "refractive index and optical absorption", "method": {"name": "r²SCAN by independent particles, moved to HSE06's gap, without excitons, local fields, phonons or spin–orbit coupling", "program": "dft", "known_error": "In our tests on 54 crystals with direct gaps over 1.2 eV, it missed the refractive index measured below the gap by 3% on average, while Abbe numbers were about a quarter too high, and absorption near the edge was often only half the measured."}, "notes": ["Local fields, which are strong in a molecule or a molecular ion, would lower the index most along its bonds, and can halve the birefringence, though they hardly changed a carbonate's.", "The remaining notes are on the crystal's structure and ground state.", "The gap in r²SCAN is typically 20 to 30% too narrow, by our tests."], "caution": "Some of these results are doubtful; see the notes after them.", "structure": {"cell": {"a": 4.161, "c": 8.562}, "sites": [["Ac", "2d", "1/3", "2/3", 0.3141], ["C", "1a", 0, 0, 0], ["O", "2d", "1/3", "2/3", 0.6039], ["N", "2c", 0, 0, 0.1437]], "relaxed_in": "r²SCAN", "starting_structure": "a calculated one, made by putting other elements into a structure from the Materials Project or the Crystallography Open Database and relaxing it with the learned potential PET-OMat"}, "values": {"refractive_index_at_long_wavelengths": 1.92, "electronic_permittivity": 3.68, "refractive_index_at_589_nm": 1.95, "refractive_index_at_589_nm_by_polarisation": {"across c": 1.85, "along c": 2.15}, "birefringence_at_long_wavelengths": 0.279, "birefringence_at_589_nm": 0.305, "abbe_number": 37, "onset_of_direct_absorption_at_1_per_μm_eV": 5.38, "onset_above_band_gap_eV": 0.79, "onset_of_direct_absorption_at_10_per_μm_eV": 5.68, "direct_absorption_at_589_nm_per_μm": 0, "efficiency_of_an_ideal_solar_cell_0.5_μm_thick_by_direct_absorption_percent": 0.0}, "ground_state": {"method": "r²SCAN", "program": "dft", "energy_above_hull_meV_per_atom": 0, "magnetic_order": "none"}, "notes_on_the_results": {"notes": ["Every transition is moved up by 0.85 eV, which makes the least direct gap 4.69 eV, as in HSE06. The band gap in HSE06 is 4.59 eV, and without phonons nothing is absorbed between the two.", "The transition across r²SCAN's least direct gap, at Γ, is forbidden or nearly so: its Kane energy 2|p|²/m is under 0.01 eV. The first transition at that point whose mean Kane energy is 1 eV or more lies 0.74 eV higher.", "Direct absorption that is under 1 per μm, but can still matter in a thick piece, begins at the least direct gap of 4.69 eV.", "Some polarisation reaches 1 per μm at 5.02 eV, and at 5.47 eV all of them do, a spread of 0.45 eV. By axis, it is first reached at 5.47 eV across c and 5.02 eV along c.", "Up to 12 eV, the mean ε₂, smoothed by 0.1 eV, has peaks of 1.6 at 5.9 eV, 7.5 at 7.4 eV, 4.4 at 8.4 eV and 4.6 at 9.8 eV.", "Spin–orbit coupling, which is left out, narrows the least direct gap by 0.11 eV, and may move the onsets by as much.", "The onsets share the error of HSE06's gap. In our tests on crystals other than halides to which it gave 4 to 6 eV, HSE06 missed 14 measured band gaps by 0.4 eV on average, nearly always too narrow, and 28 edges of absorption by as much, either way."]}, "run_times": {"this_property": ["HSE06 single point with band energies (7 atoms, 75 k-points, bands at 6 k-points): 17 s on 16 vCPUs (AMD EPYC).", "r²SCAN single point with independent-particle optics, 2 runs (7 atoms, 196 k-points): 10 s (1 k-point for the optics, 39 empty bands) and 4.2 min (50 empty bands, k·p interpolation between the k-points) on 4 vCPUs (AMD EPYC).", "Together these used 22 vCPU-minutes."]}}